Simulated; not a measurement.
{"formula": "C18H6S3", "space_group": "P2_1", "property": "Bader charges", "method": {"name": "r²SCAN+rVV10, with Bader's analysis of the density", "program": "our DFT code", "known_error": "In our tests on over 100 crystals, our DFT code's and VASP's mean charges of an element differed by 0.01 e in the median, and by about 0.3 e at most, in perchlorates, where our DFT code's match a calculation with all the electrons."}, "notes": ["Sites are numbered by element in the order of the structure's list, and are given only where an element's atoms differ by 0.05 e or more.", "A Bader charge is not an oxidation state: in a salt it's usually smaller, and in an alloy it also counts how the atoms share the space.", "Our own script averages the atoms' charges, and gives any maximum of the density on a bond between two like atoms of a non-metal or metalloid to those atoms.", "The remaining notes are on the crystal's structure and ground state.", "In a crystal of molecules, the gap in r²SCAN+rVV10 was typically 35 to 45% narrower than by G₀W₀ in our tests."], "values": {"mean_charges_e": {"C": -0.05, "H": 0.07, "S": 0.18}, "charges_of_unlike_sites_e": {"C1": 0.01, "C2": -0.19, "C3": 0.01, "C4": 0.03, "C5": 0.03, "C6": 0.03, "C7": -0.18, "C8": 0.0, "C9": 0.0, "C10": 0.01, "C11": -0.18, "C12": 0.02, "C13": -0.17, "C14": 0.01, "C15": -0.19, "C16": -0.18, "C17": 0.0, "C18": 0.0}, "mean_basin_volumes_Å3": {"C": 10.0, "H": 6.1, "S": 26.3}}, "structure": {"cell": {"a": 9.659, "b": 7.177, "c": 9.811, "beta": 119.04}, "sites": [["C", "2a", 0.0104, 0, 0.2918], ["C", "2a", 0.0125, 0.6269, 0.0957], ["C", "2a", 0.0314, 0.5274, 0.2255], ["C", "2a", 0.0671, 0.9567, 0.5951], ["C", "2a", 0.0871, 0.456, 0.5286], ["C", "2a", 0.0951, 0.9944, 0.7475], ["C", "2a", 0.1194, 0.4872, 0.6811], ["C", "2a", 0.1416, 0.1839, 0.0125], ["C", "2a", 0.1663, -0.0002, 0.4167], ["C", "2a", 0.1879, 0.5239, 0.3506], ["C", "2a", 0.1961, 0.9879, 0.5717], ["C", "2a", 0.2151, 0.491, 0.5015], ["C", "2a", 0.2465, 0.0604, 0.8483], ["C", "2a", 0.2691, 0.1524, 0.9839], ["C", "2a", 0.2975, 0.6181, 0.3226], ["C", "2a", 0.3524, 0.5523, 0.6317], ["C", "2a", 0.4426, 0.6663, 0.4526], ["C", "2a", 0.4693, 0.6343, 0.605], ["H", "2a", 0.0067, 0.5209, 0.8246], ["H", "2a", 0.1627, 0.2666, 0.1133], ["H", "2a", 0.2616, 0.0199, 0.3901], ["H", "2a", 0.382, 0.2163, 0.0617], ["H", "2a", 0.4214, 0.1867, 0.2997], ["H", "2a", 0.4684, 0.2429, 0.5613], ["S", "2a", 0.2024, 0.6976, 0.1262], ["S", "2a", 0.322, 0.5478, 0.7964], ["S", "2a", 0.3624, 0.0509, 0.7528]], "relaxed_in": "r²SCAN+rVV10", "starting_structure": "a measured one from the Crystallography Open Database"}, "ground_state": {"method": "r²SCAN+rVV10", "program": "our DFT code", "energy_above_hull_meV_per_atom": 205, "magnetic_order": "none"}, "run_times": {"this_property": ["Our DFT code, r²SCAN+rVV10 single point with Bader charges (54 atoms, 72 k-points): 35 s on 16 vCPUs (AMD EPYC)."]}}